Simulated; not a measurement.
{"formula": "EuCd2P2", "space_group": "P-3m1", "property": "relaxed structure and ground state", "method": {"name": "PBE", "program": "VASP 6.6.1", "in_general": "The crystal is relaxed with density functional theory in VASP, a plane-wave PAW code, using PBE, a GGA functional, with spin. DFT starts from a learned potential's guess (PET-MAD or PET-OMat) where that lies near the starting structure, and from the starting structure too where the guess goes far. A few collinear magnetic orders are tried wherever a moment survives, and the relaxation keeps the starting symmetry unless such an order lowers it. All this is at 0 K, for perfectly ordered crystals, without zero-point energy, spin–orbit coupling, a Hubbard U or long-range dispersion forces. VASP gives the energies, forces and stresses, and our own optimiser moves the atoms and the cell, with the stress corrected for the finite cutoff."}, "caution": "Some of these results are doubtful; see the notes after them.", "structure": {"cell": {"a": 4.36, "c": 7.073}, "sites": [["Eu", "1a", 0, 0, 0], ["Cd", "2d", "1/3", "2/3", 0.3607], ["P", "2d", "1/3", "2/3", 0.7569]], "relaxed_in": "PBE", "starting_structure": "a calculated one from the Materials Project", "before_relaxation": {"space_group": "P-3m1", "cell": {"a": 4.34, "c": 7.133}, "sites": [["Eu", "1a", 0, 0, 0], ["Cd", "2d", "1/3", "2/3", 0.3616], ["P", "2d", "1/3", "2/3", 0.753]]}}, "values": {"volume_Å3_per_atom": 23.28, "density_g_per_cm3": 6.26, "formation_energy_eV_per_atom": -0.632, "band_gap_eV": 0.0, "magnetic_order": "ferromagnetic", "net_spin_moment_μB_per_formula_unit": 6.99, "largest_atomic_spin_moment_μB": 6.75}, "notes_on_the_results": {"notes": ["Relaxed EuCd₂P₂: space group P-3m1, 5 atoms in the primitive cell, 23.28 Å³ per atom, 6.26 g/cm³", "Neighbours: Eu has 6 P at 3.05 Å and 6 Cd at 3.58 Å [EuP₆ octahedron]. Cd has 4 P (3 at 2.65 and 1 at 2.80 Å), 3 Cd at 3.20 Å and 3 Eu at 3.58 Å [CdP₄ tetrahedron]. P has 4 Cd (3 at 2.65 and 1 at 2.80 Å) and 3 Eu at 3.05 Å.", "Formation energy: −0.632 eV per atom, from bcc Eu (space group Im-3m, antiferromagnetic in PBE), hcp Cd (space group P6_3/mmc) and black P (space group Cmce; measured enthalpies usually start from red P or else from white P, which lies higher).", "Magnetism: undecided, since the lowest states are too close to rank with confidence. One has opposed spins and no net moment, and the results here are for another, which is ferromagnetic, with a net moment of 6.99 μB per formula unit (μ₀M = 0.700 T). The moments within atomic spheres, whose radii are about 0.4 of each atom's shortest bond and so grow with it, are Eu 6.75 μB.", "This is the lowest state found from five collinear starts. On the structure relaxed from parallel spins, rougher runs with fewer k-points give the states these energies in meV per Eu, by the share of Eu–Eu pairs that are opposed: parallel, 0; none at 4.36 Å and all at 7.07 Å, +3.7; 1/3 at 4.36 Å and none at 7.07 Å, +10.5; 2/3 at 4.36 Å and all at 7.07 Å, +15.6. With the full k-points, and relaxed only where that promised a gain, the best other state lies 3.3 meV per Eu higher. The list leaves out further states, from +16.2 up.", "Band gap (PBE): none, as the valence and conduction bands overlap, by at least 0.21 eV. The density of states at the Fermi level, averaged over about 0.1 eV, is 0.12 per eV per atom. Its spin polarisation is 82%, in favour of the majority spin. It isn't a half-metal: the minority spin has a gap of 0.95 eV, but the Fermi level lies 0.16 eV above it. But PBE puts europium's filled 4f states too high, which often closes a gap, and makes what is said of the two spins unreliable. The electrons here nearly fill whole bands, so the real crystal may well be a semiconductor."], "on_the_method": {"caveats": ["The density of states at the Fermi level, averaged over about 0.1 eV, is 0.12 per eV per atom. Its spin polarisation is 82%, in favour of the majority spin. It isn't a half-metal: the minority spin has a gap of 0.95 eV, but the Fermi level lies 0.16 eV above it. But PBE puts europium's filled 4f states too high, which often closes a gap, and makes what is said of the two spins unreliable."]}}, "run_times": {"this_calculation": ["VASP, PBE single point, 8 runs (spin-polarised): from 26 s (5 atoms, 75 k-points, light settings) to 3.5 min (10 atoms, 225 k-points) on 16 vCPUs, summing to 12 min.", "VASP, PBE single point (20 atoms, 72 k-points, spin-polarised, light settings): 3.7 min on 32 vCPUs (Intel Xeon).", "The learned potential PET-OMat, finite-difference Hessian to precondition DFT's relaxation (5 atoms): 11 s on 4 vCPUs (AMD EPYC).", "VASP, PBE relaxation (5 atoms, 240 k-points, spin-polarised, 2 steps): 78 s on 16 vCPUs (AMD EPYC).", "VASP, PBE single point with band energies (5 atoms, 450 k-points, bands at 464 k-points, spin-polarised): 5.5 min on 16 vCPUs (AMD EPYC).", "Together these used 7.1 vCPU-hours."]}}